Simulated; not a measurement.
{"material": "HfZn₂ on F-terminated diamond(001)", "family": "contacts to diamond", "design": {"semiconductor": "diamond", "face": "(001)", "contact": "HfZn2", "termination": "F"}, "name": "HfZn₂ on F-terminated diamond(001)", "semiconductor": "diamond", "semiconductor_face": "(001)", "contact": "HfZn2", "contact_structure": "relaxed from COD 7221109", "contact_space_group": "Fd-3m", "spin": "none, so any magnetic order is left out", "terminating_element": "F", "segregated_element": null, "method": "Periodic cells of alternating semiconductor and contact, each with two interfaces and its own orientation of the contact, which takes the strain. The learned potential PET-MAD chose each cell's endings and arrangement. Our DFT code then relaxed all but the semiconductor's middle in r²SCAN (PAW, 480 eV). A barrier joins r²SCAN's Fermi level to the bulk's HSE06 band edges through the electrostatic potential in that middle, with spin–orbit coupling in the valence edge. It and the interface energy are means of the cell's two interfaces. The interface energy is against the bulk semiconductor and the strained contact, whose strain energy is the learned potential's, at the chemical potentials given, which are in the middle of any range that is left free, and against the pure element for any added atoms. That with no reservoir has each cell at the potentials that favour it least, of those that the two crystals allow. A relaxation has settled once its forces are under 0.12 eV/Å and the next step promises under 0.03 eV, or once they are under 0.35 eV/Å and two steps have gained under 0.03 eV.", "check_against_measurements": {"summary": "This method failed its comparison with measurements on such contacts. Against published hole barriers of 38 contacts on bare or terminated diamond, it was 0.62 eV off (root mean square), and 0.31 eV too high on average. The difference between two contacts or terminations was 0.66 eV off, which ties with the 0.67 eV of predicting none. Compounds and interface energies are unchecked. That comparison came before terminated faces were made to keep their order, and a rerun of most of those cases was no better. The calculated gap is 5.30 eV, against a measured 5.47 (as quoted by Baumann and Nemanich, Journal of Applied Physics 83, 2072, 1998). So these values are this method's, and aren't known to be a real contact's.", "properties": {}}, "notes": ["the interface energy includes the added atoms' binding, against their own gas or crystal, so it can be negative", "every interface is clean and at 0 K; the search lets the outer 3 to 4 Å of each crystal mix, which for a reactive metal can take up most or all of the contact, as that may be only 11 Å thick", "the search is short and can miss the lowest arrangement, and the barriers have no image lowering or band bending", "the k-mesh is shifted to leave out the zone's centre, so states at a band's very edge aren't sampled; a negative barrier means that the Fermi level lies in the band, and its size is rough", "VASP supplied the band edges' small steps from the k-mesh to the true extrema, and the spin–orbit shift", "each face has one terminating atom for each of its outer atoms, and the search favoured arrangements that keep that layer on it under the contact"], "caution": "Some of these results are doubtful; see the notes after them.", "electron_barrier_eV": 0.67, "hole_barrier_eV": 4.62, "hse06_band_gap_eV": 5.3, "interface_energy_J_per_m2": -2.24, "interface_energy_with_no_reservoir_J_per_m2": -2.14, "values_are": "means over the cells", "cells_without_a_result": 0, "barrier_standard_error_eV": 0.26, "barrier_standard_error_is": "from these cells' scatter", "chemical_potentials_against_the_elements_eV": {"C": 0.0, "Hf": -0.38, "Zn": -0.19}, "cells": [{"contact_face": "(100)", "contact_strains_percent": [-2.2, -2.2], "area_angstrom2": 25.4, "formula": "C76F8Hf8Zn14", "electron_barrier_eV": 0.42, "hole_barrier_eV": 4.88, "interface_energy_J_per_m2": -2.19, "k_mesh": [6, 6, 1], "largest_force_eV_per_angstrom": 0.231, "relaxation_settled": true, "thickest_mixed_layer_angstrom": 0.0, "contact_atoms": 22, "contact_atoms_over_3.6_angstrom_from_the_semiconductors": 22, "structure_from_the_learned_potential": {"lattice_angstrom": [[5.035, 0.0, 0.0], [0.0, 5.035, 0.0], [1.503, -1.264, 35.28]], "species": ["Zn", "Zn", "Hf", "Zn", "Zn", "Hf", "F", "F", "F", "F", "C", "C", "C", "C", "C", "C", "C", "C", "C", "C", "C", "C", "C", "C", "C", "C", "C", "C", "C", "C", "C", "C", "C", "C", "C", "C", "C", "C", "C", "C", "C", "C", "C", "C", "C", "C", "C", "C", "C", "C", "C", "C", "C", "C", "C", "C", "C", "C", "C", "C", "C", "C", "C", "C", "C", "C", "C", "C", "C", "C", "C", "C", "C", "C", "C", "C", "C", "C", "C", "C", "C", "C", "C", "C", "C", "C", "F", "F", "F", "F", "Hf", "Zn", "Zn", "Hf", "Zn", "Zn", "Hf", "Zn", "Zn", "Hf", "Zn", "Zn", "Hf", "Zn", "Zn", "Hf"], "cartesian_positions_angstrom": [[1.029, 3.801, -14.848], [1.027, 1.271, -14.846], [3.542, 5.052, -13.885], [4.776, 2.538, -13.036], [2.321, 2.534, -13.037], [1.028, 5.051, -12.165], [1.236, 1.262, -10.132], [1.226, 3.781, -10.135], [3.74, 1.26, -10.072], [3.741, 3.778, -10.076], [0.784, 1.253, -8.795], [4.215, 1.25, -8.793], [4.214, 3.779, -8.792], [0.786, 3.778, -8.794], [1.182, 2.515, -8.035], [1.18, -0.004, -8.034], [3.853, 2.513, -8.015], [3.848, 5.034, -8.009], [2.518, 2.518, -7.206], [2.514, 5.036, -7.2], [5.032, 2.524, -7.029], [5.033, 0.004, -7.033], [2.511, 3.781, -6.281], [2.517, 1.26, -6.278], [5.041, 3.783, -6.18], [0.002, 1.261, -6.175], [3.76, 3.775, -5.343], [1.271, 3.783, -5.332], [3.763, 1.261, -5.334], [1.278, 1.261, -5.333], [1.271, 5.039, -4.445], [3.767, 5.035, -4.45], [1.269, 2.52, -4.447], [3.764, 2.521, -4.446], [2.518, 2.518, -3.561], [2.518, 0.0, -3.561], [0.0, 2.518, -3.561], [0.0, 0.0, -3.561], [2.518, 3.777, -2.67], [2.518, 1.259, -2.67], [0.0, 3.777, -2.67], [0.0, 1.259, -2.67], [3.777, 1.259, -1.78], [3.777, 3.777, -1.78], [1.259, 1.259, -1.78], [1.259, 3.777, -1.78], [3.777, 2.518, -0.89], [3.777, 5.036, -0.89], [1.259, 2.518, -0.89], [1.259, 5.036, -0.89], [0.0, 0.0, 0.0], [0.0, 2.518, 0.0], [2.518, 0.0, 0.0], [2.518, 2.518, 0.0], [0.0, 1.259, 0.89], [0.0, 3.777, 0.89], [2.518, 1.259, 0.89], [2.518, 3.777, 0.89], [1.259, 3.777, 1.78], [1.259, 1.259, 1.78], [3.777, 3.777, 1.78], [3.777, 1.259, 1.78], [1.259, 0.0, 2.67], [1.259, 2.518, 2.67], [3.777, 0.0, 2.67], [3.777, 2.518, 2.67], [2.518, 2.518, 3.561], [2.518, 0.0, 3.561], [5.036, 2.518, 3.561], [5.036, 0.0, 3.561], [2.514, 1.261, 4.407], [-0.006, 1.258, 4.41], [0.0, 3.775, 4.497], [2.519, 3.776, 4.491], [3.77, 1.262, 5.262], [1.255, 1.259, 5.261], [3.773, 3.78, 5.424], [1.265, 3.779, 5.423], [3.78, 2.451, 6.244], [1.257, 0.073, 6.244], [3.778, 0.077, 6.242], [1.262, 2.448, 6.245], [2.524, 2.063, 7.019], [2.518, 0.463, 7.015], [5.038, 2.069, 7.035], [0.002, 0.451, 7.034], [5.034, 2.542, 8.312], [0.016, 5.035, 8.321], [2.53, 2.508, 8.353], [2.527, 0.02, 8.352], [2.523, 1.268, 10.414], [3.818, 3.786, 11.269], [1.235, 3.786, 11.27], [0.013, 1.266, 12.124], [2.528, 2.522, 13.08], [2.528, 0.015, 13.084], [5.046, 3.785, 14.025], [1.269, 1.27, 14.918], [3.788, 1.268, 14.919], [2.531, 3.786, 15.844], [0.013, 0.01, 16.756], [0.012, 2.529, 16.757], [2.528, 1.269, 17.672], [3.788, 3.789, 18.595], [1.27, 3.788, 18.596], [0.014, 1.27, 19.49]]}, "structure_relaxed_in_r2scan": {"lattice_angstrom": [[5.035, 0.0, 0.0], [0.0, 5.035, 0.0], [1.536, -1.247, 36.528]], "species": ["Zn", "Zn", "Hf", "Zn", "Zn", "Hf", "F", "F", "F", "F", "C", "C", "C", "C", "C", "C", "C", "C", "C", "C", "C", "C", "C", "C", "C", "C", "C", "C", "C", "C", "C", "C", "C", "C", "C", "C", "C", "C", "C", "C", "C", "C", "C", "C", "C", "C", "C", "C", "C", "C", "C", "C", "C", "C", "C", "C", "C", "C", "C", "C", "C", "C", "C", "C", "C", "C", "C", "C", "C", "C", "C", "C", "C", "C", "C", "C", "C", "C", "C", "C", "C", "C", "C", "C", "C", "C", "F", "F", "F", "F", "Hf", "Zn", "Zn", "Hf", "Zn", "Zn", "Hf", "Zn", "Zn", "Hf", "Zn", "Zn", "Hf", "Zn", "Zn", "Hf"], "cartesian_positions_angstrom": [[0.987, 3.77, -15.615], [0.987, 1.287, -15.615], [3.503, 5.046, -14.58], [4.745, 2.528, -13.616], [2.265, 2.528, -13.613], [0.985, 5.046, -13.148], [1.266, 1.257, -10.089], [1.27, 3.777, -10.091], [3.769, 1.248, -10.092], [3.766, 3.782, -10.09], [0.806, 1.26, -8.82], [4.221, 1.258, -8.824], [4.224, 3.778, -8.824], [0.808, 3.775, -8.823], [1.18, 2.518, -8.018], [1.181, -0.001, -8.022], [3.853, 2.519, -8.019], [3.854, 5.035, -8.017], [2.516, 2.517, -7.204], [2.518, 5.035, -7.203], [5.032, 2.516, -7.033], [5.036, -0.0, -7.034], [2.519, 3.776, -6.278], [2.516, 1.259, -6.276], [5.033, 3.776, -6.182], [-0.001, 1.258, -6.18], [3.766, 3.778, -5.336], [1.268, 3.773, -5.34], [3.765, 1.257, -5.337], [1.268, 1.261, -5.336], [1.272, 5.033, -4.452], [3.764, 5.036, -4.447], [1.272, 2.519, -4.447], [3.763, 2.518, -4.451], [2.518, 2.518, -3.561], [2.518, 0.0, -3.561], [0.0, 2.518, -3.561], [0.0, 0.0, -3.561], [2.518, 3.777, -2.67], [2.518, 1.259, -2.67], [0.0, 3.777, -2.67], [0.0, 1.259, -2.67], [3.777, 1.259, -1.78], [3.777, 3.777, -1.78], [1.259, 1.259, -1.78], [1.259, 3.777, -1.78], [3.777, 2.518, -0.89], [3.777, 5.036, -0.89], [1.259, 2.518, -0.89], [1.259, 5.036, -0.89], [0.0, 0.0, 0.0], [0.0, 2.518, 0.0], [2.518, 0.0, 0.0], [2.518, 2.518, 0.0], [0.0, 1.259, 0.89], [0.0, 3.777, 0.89], [2.518, 1.259, 0.89], [2.518, 3.777, 0.89], [1.259, 3.777, 1.78], [1.259, 1.259, 1.78], [3.777, 3.777, 1.78], [3.777, 1.259, 1.78], [1.259, 0.0, 2.67], [1.259, 2.518, 2.67], [3.777, 0.0, 2.67], [3.777, 2.518, 2.67], [2.518, 2.518, 3.561], [2.518, 0.0, 3.561], [5.036, 2.518, 3.561], [5.036, 0.0, 3.561], [2.519, 1.259, 4.404], [-0.001, 1.259, 4.405], [-0.001, 3.777, 4.498], [2.518, 3.777, 4.494], [3.776, 1.26, 5.257], [1.26, 1.256, 5.253], [3.774, 3.777, 5.422], [1.261, 3.772, 5.421], [3.778, 2.443, 6.238], [1.258, 0.073, 6.235], [3.778, 0.076, 6.237], [1.258, 2.436, 6.237], [2.519, 2.065, 7.036], [2.518, 0.449, 7.035], [5.034, 2.067, 7.043], [0.002, 0.446, 7.044], [5.029, 2.511, 8.31], [0.001, 5.032, 8.31], [2.524, 2.515, 8.314], [2.519, 0.003, 8.314], [2.524, 1.281, 11.146], [3.801, 3.799, 11.618], [1.247, 3.799, 11.619], [0.006, 1.281, 12.56], [2.524, 2.557, 13.606], [2.524, 0.005, 13.606], [5.042, 3.799, 14.429], [1.261, 1.281, 15.42], [3.787, 1.281, 15.42], [2.524, 3.799, 16.357], [0.006, 0.022, 17.254], [0.006, 2.54, 17.254], [2.524, 1.281, 18.151], [3.785, 3.799, 19.088], [1.262, 3.799, 19.088], [0.006, 1.281, 20.08]]}}, {"contact_face": "(110)", "contact_strains_percent": [3.7, -2.2], "area_angstrom2": 38.0, "formula": "C120F12Hf12Zn22", "electron_barrier_eV": 0.93, "hole_barrier_eV": 4.37, "interface_energy_J_per_m2": -2.29, "k_mesh": [6, 4, 1], "largest_force_eV_per_angstrom": 0.157, "relaxation_settled": false, "thickest_mixed_layer_angstrom": 0.0, "contact_atoms": 34, "contact_atoms_over_3.6_angstrom_from_the_semiconductors": 34, "structure_from_the_learned_potential": {"lattice_angstrom": [[5.035, 0.0, 0.0], [0.0, 7.553, 0.0], [-1.235, -1.27, 36.461]], "species": ["Hf", "Hf", "Zn", "Zn", "Zn", "Zn", "Zn", "Zn", "Hf", "Hf", "F", "F", "F", "F", "F", "F", "C", "C", "C", "C", "C", "C", "C", "C", "C", "C", "C", "C", "C", "C", "C", "C", "C", "C", "C", "C", "C", "C", "C", "C", "C", "C", "C", "C", "C", "C", "C", "C", "C", "C", "C", "C", "C", "C", "C", "C", "C", "C", "C", "C", "C", "C", "C", "C", "C", "C", "C", "C", "C", "C", "C", "C", "C", "C", "C", "C", "C", "C", "C", "C", "C", "C", "C", "C", "C", "C", "C", "C", "C", "C", "C", "C", "C", "C", "C", "C", "C", "C", "C", "C", "C", "C", "C", "C", "C", "C", "C", "C", "C", "C", "C", "C", "C", "C", "C", "C", "C", "C", "C", "C", "C", "C", "C", "C", "C", "C", "C", "C", "C", "C", "C", "C", "C", "C", "C", "C", "F", "F", "F", "F", "F", "F", "Hf", "Hf", "Zn", "Zn", "Zn", "Zn", "Zn", "Zn", "Hf", "Hf", "Zn", "Zn", "Zn", "Zn", "Hf", "Hf", "Zn", "Zn", "Zn", "Zn", "Hf", "Hf", "Zn", "Zn"], "cartesian_positions_angstrom": [[3.764, 1.052, -14.894], [1.252, 6.516, -14.892], [2.507, 3.784, -14.852], [5.024, 3.786, -14.849], [1.247, 2.058, -13.396], [3.767, 5.51, -13.395], [5.023, 0.008, -12.679], [2.506, 0.01, -12.664], [3.76, 2.773, -12.346], [1.252, 4.79, -12.353], [1.256, 6.259, -10.113], [1.259, 3.781, -10.116], [3.789, 3.785, -10.118], [3.784, 1.288, -10.125], [3.801, 6.293, -10.094], [1.244, 1.269, -10.098], [3.338, 6.299, -8.806], [1.709, 1.26, -8.81], [1.726, 6.291, -8.796], [3.324, 1.267, -8.804], [1.719, 3.776, -8.783], [3.327, 3.774, -8.785], [1.338, 7.556, -8.026], [3.703, 0.008, -8.024], [1.331, 2.515, -8.021], [1.338, 5.037, -8.021], [3.708, 5.039, -8.022], [3.705, 2.516, -8.019], [0.003, 0.002, -7.211], [5.038, 2.517, -7.204], [5.041, 5.033, -7.205], [2.524, 5.035, -7.029], [2.516, 0.0, -7.033], [2.516, 2.519, -7.031], [0.002, 6.298, -6.281], [5.035, 1.259, -6.277], [5.038, 3.776, -6.278], [2.519, 6.294, -6.178], [2.516, 1.26, -6.178], [2.523, 3.776, -6.178], [3.792, 6.299, -5.339], [1.246, 6.294, -5.337], [3.788, 1.256, -5.338], [3.794, 3.777, -5.339], [1.251, 3.777, -5.341], [1.244, 1.261, -5.337], [3.789, 2.518, -4.452], [3.788, 0.0, -4.448], [1.247, 2.521, -4.448], [3.789, 5.038, -4.453], [1.247, 5.034, -4.448], [1.246, 7.555, -4.45], [2.518, 0.0, -3.561], [2.518, 2.518, -3.561], [2.518, 5.036, -3.561], [0.0, 0.0, -3.561], [0.0, 2.518, -3.561], [0.0, 5.036, -3.561], [2.518, 1.259, -2.67], [2.518, 3.777, -2.67], [2.518, 6.294, -2.67], [0.0, 1.259, -2.67], [0.0, 3.777, -2.67], [5.036, 6.294, -2.67], [3.777, 6.294, -1.78], [3.777, 1.259, -1.78], [3.777, 3.777, -1.78], [1.259, 6.294, -1.78], [1.259, 1.259, -1.78], [1.259, 3.777, -1.78], [3.777, 7.553, -0.89], [3.777, 2.518, -0.89], [3.777, 5.036, -0.89], [1.259, 7.553, -0.89], [1.259, 2.518, -0.89], [1.259, 5.036, -0.89], [0.0, 5.036, 0.0], [0.0, 0.0, 0.0], [0.0, 2.518, 0.0], [2.518, 5.036, 0.0], [2.518, 0.0, 0.0], [2.518, 2.518, 0.0], [0.0, 6.294, 0.89], [0.0, 1.259, 0.89], [0.0, 3.777, 0.89], [2.518, 6.294, 0.89], [2.518, 1.259, 0.89], [2.518, 3.777, 0.89], [1.259, 3.777, 1.78], [1.259, 6.294, 1.78], [1.259, 1.259, 1.78], [3.777, 3.777, 1.78], [3.777, 6.294, 1.78], [3.777, 1.259, 1.78], [1.259, 5.036, 2.67], [1.259, 7.553, 2.67], [1.259, 2.518, 2.67], [3.777, 5.036, 2.67], [3.777, 7.553, 2.67], [3.777, 2.518, 2.67], [2.518, 2.518, 3.561], [2.518, 5.036, 3.561], [2.518, 0.0, 3.561], [5.036, 2.518, 3.561], [5.036, 5.036, 3.561], [5.036, 0.0, 3.561], [2.506, 3.776, 4.449], [0.009, 1.26, 4.449], [0.009, 6.292, 4.448], [2.508, 6.296, 4.446], [0.008, 3.778, 4.446], [2.508, 1.26, 4.451], [3.774, 3.776, 5.292], [3.777, 1.259, 5.293], [3.776, 6.292, 5.288], [1.257, 3.774, 5.385], [1.26, 6.295, 5.384], [1.258, 1.254, 5.387], [3.778, -0.001, 6.152], [3.774, 5.035, 6.144], [3.772, 2.516, 6.15], [1.252, 5.033, 6.316], [1.253, 2.518, 6.319], [1.258, -0.003, 6.322], [2.59, 5.028, 7.134], [4.955, 5.029, 7.136], [2.591, 7.552, 7.141], [4.961, 7.553, 7.142], [4.952, 2.521, 7.141], [2.588, 2.516, 7.144], [4.576, 6.287, 7.901], [2.972, 6.289, 7.897], [4.581, 1.262, 7.923], [2.974, 1.253, 7.915], [2.963, 3.773, 7.924], [4.569, 3.782, 7.919], [2.501, 3.789, 9.21], [0.003, 1.256, 9.214], [0.015, 6.288, 9.227], [2.502, 6.29, 9.228], [2.512, 1.223, 9.236], [-0.005, 3.802, 9.238], [2.534, 7.288, 11.459], [5.04, 5.279, 11.45], [3.786, 2.512, 11.759], [1.269, 2.512, 11.771], [5.05, 0.464, 12.495], [2.529, 4.555, 12.496], [1.273, 6.288, 13.95], [3.791, 6.287, 13.952], [2.533, 1.467, 13.994], [5.048, 3.551, 13.995], [2.532, 4.386, 15.188], [5.049, 0.635, 15.19], [1.273, 2.512, 16.5], [3.791, 2.513, 16.502], [5.049, 5.353, 16.514], [2.532, 7.222, 16.515], [5.051, 0.625, 17.78], [2.531, 4.401, 17.78], [3.791, 6.29, 19.057], [1.273, 6.29, 19.057], [2.531, 1.578, 19.047], [5.049, 3.448, 19.048], [2.533, 4.416, 20.37], [5.047, 0.613, 20.371]]}, "structure_relaxed_in_r2scan": {"lattice_angstrom": [[5.035, 0.0, 0.0], [0.0, 7.553, 0.0], [-1.237, -1.274, 38.905]], "species": ["Hf", "Hf", "Zn", "Zn", "Zn", "Zn", "Zn", "Zn", "Hf", "Hf", "F", "F", "F", "F", "F", "F", "C", "C", "C", "C", "C", "C", "C", "C", "C", "C", "C", "C", "C", "C", "C", "C", "C", "C", "C", "C", "C", "C", "C", "C", "C", "C", "C", "C", "C", "C", "C", "C", "C", "C", "C", "C", "C", "C", "C", "C", "C", "C", "C", "C", "C", "C", "C", "C", "C", "C", "C", "C", "C", "C", "C", "C", "C", "C", "C", "C", "C", "C", "C", "C", "C", "C", "C", "C", "C", "C", "C", "C", "C", "C", "C", "C", "C", "C", "C", "C", "C", "C", "C", "C", "C", "C", "C", "C", "C", "C", "C", "C", "C", "C", "C", "C", "C", "C", "C", "C", "C", "C", "C", "C", "C", "C", "C", "C", "C", "C", "C", "C", "C", "C", "C", "C", "C", "C", "C", "C", "F", "F", "F", "F", "F", "F", "Hf", "Hf", "Zn", "Zn", "Zn", "Zn", "Zn", "Zn", "Hf", "Hf", "Zn", "Zn", "Zn", "Zn", "Hf", "Hf", "Zn", "Zn", "Zn", "Zn", "Hf", "Hf", "Zn", "Zn"], "cartesian_positions_angstrom": [[3.766, 0.976, -16.169], [1.248, 6.605, -16.167], [2.507, 3.79, -16.189], [5.025, 3.79, -16.187], [1.247, 1.98, -14.725], [3.768, 5.601, -14.726], [5.024, 0.014, -13.667], [2.507, 0.014, -13.666], [3.763, 2.757, -13.776], [1.251, 4.823, -13.775], [1.252, 6.295, -10.093], [1.248, 3.776, -10.094], [3.785, 3.776, -10.092], [3.782, 1.26, -10.094], [3.78, 6.292, -10.094], [1.253, 1.262, -10.099], [3.328, 6.296, -8.828], [1.705, 1.258, -8.832], [1.707, 6.295, -8.827], [3.326, 1.26, -8.827], [1.705, 3.778, -8.826], [3.326, 3.777, -8.824], [1.337, 7.555, -8.022], [3.698, 0.001, -8.021], [1.338, 2.517, -8.024], [1.336, 5.037, -8.02], [3.697, 5.036, -8.021], [3.699, 2.518, -8.021], [0.0, 0.002, -7.21], [5.037, 2.518, -7.212], [5.034, 5.034, -7.209], [2.517, 5.037, -7.034], [2.517, -0.001, -7.036], [2.517, 2.519, -7.035], [0.001, 6.295, -6.285], [5.035, 1.261, -6.284], [5.036, 3.774, -6.283], [2.517, 6.295, -6.179], [2.517, 1.258, -6.184], [2.518, 3.778, -6.181], [3.791, 6.295, -5.341], [1.245, 6.295, -5.339], [3.788, 1.258, -5.341], [3.79, 3.777, -5.34], [1.246, 3.777, -5.34], [1.247, 1.26, -5.341], [3.79, 2.517, -4.451], [3.789, 0.0, -4.451], [1.246, 2.518, -4.451], [3.79, 5.036, -4.451], [1.246, 5.035, -4.45], [1.246, 7.555, -4.45], [2.518, 0.0, -3.561], [2.518, 2.518, -3.561], [2.518, 5.036, -3.561], [0.0, 0.0, -3.561], [0.0, 2.518, -3.561], [0.0, 5.036, -3.561], [2.518, 1.259, -2.67], [2.518, 3.777, -2.67], [2.518, 6.294, -2.67], [0.0, 1.259, -2.67], [0.0, 3.777, -2.67], [5.036, 6.294, -2.67], [3.777, 6.294, -1.78], [3.777, 1.259, -1.78], [3.777, 3.777, -1.78], [1.259, 6.294, -1.78], [1.259, 1.259, -1.78], [1.259, 3.777, -1.78], [3.777, 7.553, -0.89], [3.777, 2.518, -0.89], [3.777, 5.036, -0.89], [1.259, 7.553, -0.89], [1.259, 2.518, -0.89], [1.259, 5.036, -0.89], [0.0, 5.036, 0.0], [0.0, 0.0, 0.0], [0.0, 2.518, 0.0], [2.518, 5.036, 0.0], [2.518, 0.0, 0.0], [2.518, 2.518, 0.0], [0.0, 6.294, 0.89], [0.0, 1.259, 0.89], [0.0, 3.777, 0.89], [2.518, 6.294, 0.89], [2.518, 1.259, 0.89], [2.518, 3.777, 0.89], [1.259, 3.777, 1.78], [1.259, 6.294, 1.78], [1.259, 1.259, 1.78], [3.777, 3.777, 1.78], [3.777, 6.294, 1.78], [3.777, 1.259, 1.78], [1.259, 5.036, 2.67], [1.259, 7.553, 2.67], [1.259, 2.518, 2.67], [3.777, 5.036, 2.67], [3.777, 7.553, 2.67], [3.777, 2.518, 2.67], [2.518, 2.518, 3.561], [2.518, 5.036, 3.561], [2.518, 0.0, 3.561], [5.036, 2.518, 3.561], [5.036, 5.036, 3.561], [5.036, 0.0, 3.561], [2.509, 3.777, 4.45], [0.009, 1.259, 4.45], [0.009, 6.294, 4.45], [2.509, 6.294, 4.45], [0.008, 3.776, 4.45], [2.51, 1.259, 4.45], [3.777, 3.777, 5.294], [3.777, 1.259, 5.294], [3.777, 6.294, 5.293], [1.259, 3.778, 5.39], [1.259, 6.294, 5.39], [1.26, 1.258, 5.39], [3.777, -0.001, 6.146], [3.776, 5.037, 6.146], [3.777, 2.518, 6.146], [1.262, 5.036, 6.318], [1.261, 2.518, 6.317], [1.258, -0.0, 6.318], [2.596, 5.037, 7.134], [4.96, 5.034, 7.129], [2.595, 7.555, 7.13], [4.958, 7.552, 7.132], [4.959, 2.518, 7.13], [2.597, 2.519, 7.132], [4.586, 6.292, 7.934], [2.967, 6.297, 7.936], [4.588, 1.259, 7.937], [2.965, 1.259, 7.938], [2.965, 3.777, 7.94], [4.588, 3.776, 7.936], [2.511, 3.778, 9.208], [0.006, 1.259, 9.204], [0.003, 6.291, 9.207], [2.512, 6.295, 9.208], [2.51, 1.263, 9.206], [0.006, 3.775, 9.205], [2.535, 7.32, 12.69], [5.043, 5.265, 12.688], [3.789, 2.516, 12.574], [1.271, 2.516, 12.572], [5.05, 0.553, 13.632], [2.528, 4.479, 13.632], [1.271, 6.293, 15.095], [3.789, 6.293, 15.097], [2.529, 1.557, 15.065], [5.048, 3.476, 15.065], [2.53, 4.376, 16.314], [5.048, 0.657, 16.314], [1.271, 2.516, 17.626], [3.788, 2.516, 17.626], [5.047, 5.361, 17.625], [2.529, 7.225, 17.625], [5.047, 0.63, 18.907], [2.529, 4.402, 18.907], [3.788, 6.293, 20.179], [1.27, 6.293, 20.179], [2.529, 1.586, 20.182], [5.047, 3.448, 20.182], [2.529, 4.435, 21.498], [5.047, 0.598, 21.498]]}}], "notes_on_the_results": {"notes": ["the relaxation of cell 2 stopped before it had settled, so those values aren't a fully relaxed interface's", "the search could add or remove atoms at the chemical potentials given, as if from a reservoir, and the interface energy includes what that gained; had the two crystals been their only source, with pure elements left over, the same cells would give −2.14 J/m², or less if those elements reacted in turn"]}, "run_times": ["structure search with the learned potential PET-MAD, 2 runs (106 to 166 atoms): 783 to 1,061 s each on 16 vCPUs (AMD EPYC, Intel Xeon).", "r²SCAN relaxation in our DFT code, 2 runs (106 to 166 atoms): 386 to 837 s each on 16 vCPUs (AMD EPYC).", "r²SCAN single point in our DFT code, 2 runs (106 to 166 atoms): 369 to 972 s each on 16 vCPUs (Intel Xeon)."]}